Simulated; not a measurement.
{"formula": "LiAcIrO5", "space_group": "C2/c", "property": "refractive index and optical absorption", "method": {"name": "r²SCAN by independent particles, moved to HSE06's gap, without excitons, local fields, phonons or spin–orbit coupling", "program": "dft", "known_error": "In our test on PbTe, whose gap spin–orbit coupling nearly closes, this method falsely made it a solar cell of 28% efficiency."}, "notes": ["Spin–orbit coupling, which is left out, may change the gap and this spectrum.", "The onsets share the error of HSE06's gap. In our one test on a magnet of a 4d or 5d metal HSE06's gap was about 2 eV wider than the measured one, and in 44 magnetic insulators of 3d metals it missed by 0.7 eV on average.", "The remaining notes are on the crystal's structure and ground state.", "The ground state's band edges weren't searched for again with spin–orbit coupling, so its gap with that may be too wide. The ground state's two gaps alone don't show whether spin–orbit coupling has inverted the bands.", "With spin–orbit coupling a gap in r²SCAN is usually too narrow, unless the bands are inverted, so it needn't be nearer the real one than the gap without.", "The magnetic orders were compared without spin–orbit coupling, which is strong on Ir, and can change which is lowest.", "r²SCAN can choose the wrong magnetic order, or give one to a crystal that really has none."], "caution": "Some of these results are doubtful; see the notes after them.", "values": {"refractive_index_at_long_wavelengths": 2.73, "electronic_permittivity": 7.48, "refractive_index_at_589_nm": 3.25, "refractive_index_at_589_nm_by_polarisation": {"along b": 3.11, "nearly perpendicular to the bc plane": 3.23, "at 8° from c": 3.41}, "birefringence_at_long_wavelengths": 0.054, "birefringence_at_589_nm": 0.301, "abbe_number": null, "onset_of_direct_absorption_at_1_per_μm_eV": 1.79, "onset_above_band_gap_eV": 0.22, "onset_of_direct_absorption_at_10_per_μm_eV": 1.86, "direct_absorption_at_589_nm_per_μm": 11, "efficiency_of_an_ideal_solar_cell_0.5_μm_thick_by_direct_absorption_percent": 23.3}, "structure": {"cell": {"a": 6.364, "b": 9.437, "c": 7.105, "beta": 106.05}, "sites": [["Li", "4e", 0, 0.3135, 0.25], ["Ac", "4e", 0, 0.6508, 0.25], ["Ir", "4a", 0, 0, 0], ["O", "4e", 0, 0.9244, 0.25], ["O", "8f", 0.098, 0.185, 0.0929], ["O", "8f", 0.1971, 0.4411, 0.4523]], "relaxed_in": "r²SCAN", "starting_structure": "a calculated one from the Alexandria database"}, "ground_state": {"method": "r²SCAN", "program": "dft", "energy_above_hull_meV_per_atom": 10, "magnetic_order": "antiferromagnetic"}, "notes_on_the_results": {"notes": ["Spin–orbit coupling takes much of r²SCAN's gap, so this spectrum, which lacks it, may be far from the real one.", "Every transition is moved up by 1.18 eV, which makes the least direct gap 1.76 eV, as in HSE06. The band gap in HSE06 is 1.57 eV, and without phonons nothing is absorbed between the two.", "The transition across r²SCAN's least direct gap is forbidden or nearly so: its Kane energy 2|p|²/m is under 0.01 eV. No transition at that point up to 3.0 eV higher has a mean Kane energy of 1 eV.", "The polarisations' onsets lie close together: their spread, from where one reaches 1 per μm to where all do, is 0.01 eV.", "Up to 9 eV, the mean ε₂, smoothed by 0.1 eV, has peaks of 15 at 2.4 eV, 8.2 at 3.6 eV and 1.9 at 5.3 eV.", "Light of 589 nm lies above the direct gap, so the index there is the real part of a complex one, which we haven't tested and which can change fast with the wavelength. The mean index doesn't rise from 656 nm to 486, where it is 3.70 and 1.37, so it has no Abbe number.", "Sunlight (AM1.5G) offers 26.6 mA/cm² above the band gap of 1.57 eV, of which a film 500 nm thick on a mirror, with no reflection at its front, absorbs 20.0 by direct transitions. With only the radiative loss of a perfect absorber with that gap, a film's efficiency would be 23.3%. That is as uncertain as the absorption near the edge.", "The shift exceeds the gap that it corrects, so the strength of the absorption near the edge is uncertain. Where that absorption is strong, the index is uncertain too, even at long wavelengths. In a magnet one shift for all transitions is crude, and those within an ion's own shell, which colour many such crystals, are missing. If p, d or f levels of Ir form a band edge, spin–orbit coupling mixes them, which can brighten a weak or forbidden transition, though not one that parity forbids.", "HSE06 can hold up moments and open a false gap in a compound of a 4d or 5d metal that is really a metal, as many ruthenates and molybdates are.", "The remaining notes are on the crystal's structure and ground state.", "Without a U, the gap in r²SCAN of a compound with moments on an open d shell can be several times too narrow."]}, "run_times": {"this_property": ["HSE06 single point with band energies (32 atoms, 12 k-points, bands at 3 k-points, spin-polarised): 85 s on 32 vCPUs (Intel Xeon).", "r²SCAN single point with independent-particle optics, 2 runs (32 atoms, 96 k-points, spin-polarised): 92 s (1 k-point for the optics, 109 empty bands) and 3.0 h (159 empty bands, k·p interpolation between the k-points) on 16 vCPUs (Intel Xeon).", "Together these used 49 vCPU-hours."]}}